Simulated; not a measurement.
{"formula": "SrRhZnSn2", "space_group": "P4/nmm", "property": "electric field gradients and quadrupole couplings", "method": {"name": "r²SCAN", "program": "dft", "known_error": "In our tests on 74 crystals, 83 quadrupole couplings of various elements lay typically 10% from the measured ones, and within 25% four times in five, though small ones can be far off."}, "notes": ["The gradients are for atoms at rest. Vzz is the tensor's principal value of largest size. A coupling is the size of eQVzz/h, for the isotope's tabulated quadrupole moment Q (Stone, IAEA, INDC(NDS)-0833, 2021). A site's number counts its element's sites in the structure's order.", "Spin–orbit coupling is left out, which can move the gradients at and beside Sn. In our tests it moved some heavy elements' by next to nothing, and Bi's in Bi₂Se₃ by over half."], "caution": "Some of these results are doubtful; see the notes after them.", "values": {"sites": {"Sr": {"Vzz_1e21_V_per_m2": 3.78, "asymmetry": 0.0, "isotope": "87Sr", "quadrupole_coupling_size_MHz": 27.9, "highest_NQR_line_MHz": 4.64}, "Rh": {"Vzz_1e21_V_per_m2": -2.23, "asymmetry": 0.0}, "Zn": {"Vzz_1e21_V_per_m2": -2.75, "asymmetry": 0.0, "Vzz_axis": "along c", "isotope": "67Zn", "quadrupole_coupling_size_MHz": 8.1, "highest_NQR_line_MHz": 2.43}, "Sn1": {"Vzz_1e21_V_per_m2": -4.06, "asymmetry": 0.0}, "Sn2": {"Vzz_1e21_V_per_m2": -3.56, "asymmetry": 0.0}}}, "structure": {"origin_choice": 2, "cell": {"a": 4.607, "c": 10.963}, "sites": [["Sr", "2c", 0.25, 0.25, 0.2499], ["Rh", "2c", 0.25, 0.25, 0.6188], ["Zn", "2a", 0.75, 0.25, 0], ["Sn", "2b", 0.75, 0.25, 0.5], ["Sn", "2c", 0.25, 0.25, 0.8564]], "relaxed_in": "r²SCAN", "starting_structure": "a calculated one from the Open Quantum Materials Database"}, "ground_state": {"method": "r²SCAN", "program": "dft", "energy_above_hull_meV_per_atom": 40, "magnetic_order": "none"}, "notes_on_the_results": {"notes": ["At Sr, Rh, Sn1 and Sn2, a coarser mesh of k-points may change the gradient by up to a quarter, or by 0.04 × 10²¹ V/m² where it is small."]}, "run_times": {"this_property": ["r²SCAN single point with electric field gradients (10 atoms, 1,620 k-points): 20 s on 16 vCPUs (AMD EPYC).", "r²SCAN single point with electric field gradients (10 atoms, 784 k-points): 26 s on 4 vCPUs (AMD EPYC).", "Together these used 7.1 vCPU-minutes."]}}